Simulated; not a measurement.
{"formula": "Mn3CrO6", "space_group": "R-3", "property": "phonon spectrum", "method": {"name": "harmonic phonons by finite displacements in r²SCAN+U", "program": "The DFT code for the forces and phonopy 4.13 for the interpolation, with our own scripts for the force constants and sums", "known_error": "In our tests of r²SCAN on magnetic insulators, mostly with a U, the highest optical frequency at Γ, without any longitudinal shift, was typically 1% from the measured one and at worst 35% (17 crystals), and the entropy, which lacks the spins' part, up to 22% too low (4)."}, "notes": ["The force constants are from frozen waves at 4 distinct wavevectors, on a superlattice that is at least 11 Å across.", "The LO–TO splitting is from Born charges and ε∞ found by perturbation theory with PBEsol+U, on the crystal as relaxed in PBEsol+U, with a U of 2.8 eV on Cr and 3.9 eV on Mn, so the longitudinal modes and the highest frequency are less sure than the rest.", "The sums over the modes are given whether or not the crystal survives to each temperature, and leave out anharmonicity, thermal expansion and the spins' part.", "An instability between the calculated wavevectors could be missed, as could a weak one to a uniform strain.", "The Debye temperature is that of a Debye spectrum with the same mean frequency, and can lie far from the usual one, which rests on the sound waves.", "The dispersion's lines are in the reciprocal axes of the conventional cell, and run from Γ up to the wave that doubles the primitive cell. A point with * is interpolated, which is least sure for the lowest branches, and can make a real mode imaginary. At ζ = 0 the longitudinal modes have their shift for that direction.", "Wavevectors q are in the reciprocal axes of the conventional cell.", "The remaining notes are on the crystal's structure and ground state.", "In our tests on oxides, the gap in r²SCAN with a U missed measured ones by 0.5 eV on average, and was about as often too wide as too narrow.", "r²SCAN+U can choose the wrong magnetic order, or give one to a crystal that really has none."], "caution": "The crystal's structure or ground state is in some doubt; see the notes after the results.", "structure": {"cell": {"a": 8.611, "c": 9.589}, "sites": [["Mn", "18f", 0.0376, 0.2796, 0.2011], ["Cr", "3a", 0, 0, 0], ["Cr", "3b", 0, 0, 0.5], ["O", "18f", 0.0028, 0.1983, 0.3929], ["O", "18f", 0.0035, 0.1804, 0.873]], "relaxed_in": "r²SCAN+U (U = 1.7 eV on Mn and 1 eV on Cr)", "starting_structure": "a calculated one from the Open Quantum Materials Database"}, "values": {"has_imaginary_modes": false, "highest_frequency_cm-1": 691, "optical_frequencies_at_gamma_cm-1": [104, 104, 109, 172, 172, 201, 202, 211, 211, 211, 242, 245, 245, 253, 253, 261, 261, 265, 284, 296, 324, 332, 332, 333, 333, 364, 368, 368, 382, 382, 401, 401, 433, 448, 448, 453, 453, 472, 474, 491, 497, 497, 509, 510, 510, 544, 570, 570, 584, 584, 597, 597, 613, 613, 628, 629, 657], "frequencies_at_zone_boundary_cm-1": {"q = (1/2, 0, 1/2)": [94, 99, 116, 121, 145, 152, 157, 166, 179, 179, 204, 210, 215, 228, 241, 244, 249, 250, 261, 268, 280, 288, 291, 294, 319, 326, 328, 347, 353, 366, 372, 391, 394, 396, 408, 428, 445, 451, 458, 462, 473, 474, 487, 496, 504, 512, 515, 524, 563, 568, 581, 581, 585, 600, 610, 610, 622, 626, 652, 674], "q = (0, 1/2, 1)": [110, 122, 128, 145, 147, 154, 162, 173, 174, 184, 187, 200, 213, 219, 230, 237, 244, 247, 268, 271, 281, 286, 302, 309, 311, 322, 325, 355, 360, 367, 372, 377, 385, 386, 419, 426, 441, 451, 454, 460, 464, 478, 486, 499, 506, 507, 523, 535, 548, 565, 577, 583, 592, 593, 601, 609, 611, 635, 663, 684], "q = (0, 0, 3/2)": [126, 126, 137, 137, 145, 154, 172, 176, 176, 190, 190, 191, 210, 222, 222, 223, 223, 254, 259, 259, 286, 300, 300, 322, 323, 334, 334, 348, 348, 376, 376, 377, 377, 386, 398, 423, 446, 446, 452, 461, 461, 465, 482, 507, 507, 512, 512, 543, 557, 557, 572, 580, 580, 609, 609, 609, 609, 622, 673, 691]}, "dispersion_cm-1": {"(ζ, 0, 0)": {"ζ = 0": [0, 0, 0, 104, 109, 125, 172, 172, 201, 202, 211, 211, 215, 242, 245, 253, 253, 258, 261, 261, 265, 284, 296, 324, 332, 332, 333, 334, 364, 367, 368, 382, 382, 401, 403, 433, 448, 453, 453, 468, 472, 474, 491, 497, 509, 510, 510, 513, 544, 570, 584, 584, 591, 597, 613, 613, 618, 628, 629, 657], "ζ = 3/4*": [114, 116, 132, 134, 149, 155, 157, 169, 180, 186, 194, 205, 218, 220, 221, 231, 238, 250, 256, 271, 276, 286, 299, 313, 319, 332, 339, 346, 358, 370, 373, 381, 386, 392, 403, 420, 447, 449, 459, 461, 466, 474, 480, 497, 506, 517, 524, 530, 549, 562, 575, 579, 592, 597, 605, 609, 615, 625, 666, 684], "ζ = 3/2": [110, 122, 128, 145, 147, 154, 162, 173, 174, 184, 187, 200, 213, 219, 230, 237, 244, 247, 268, 271, 281, 286, 302, 309, 311, 322, 325, 355, 360, 367, 372, 377, 385, 386, 419, 426, 441, 451, 454, 460, 464, 478, 486, 499, 506, 507, 523, 535, 548, 565, 577, 583, 592, 593, 601, 609, 611, 635, 663, 684]}, "(ζ, ζ, 0)": {"ζ = 0": [0, 0, 0, 104, 109, 125, 172, 172, 201, 202, 211, 211, 215, 242, 245, 253, 253, 258, 261, 261, 265, 284, 296, 324, 332, 332, 333, 334, 364, 367, 368, 382, 382, 401, 403, 433, 448, 453, 453, 468, 472, 474, 491, 497, 509, 510, 510, 513, 544, 570, 584, 584, 591, 597, 613, 613, 618, 628, 629, 657], "ζ = 1/3*": [98, 102, 129, 130, 140, 150, 162, 170, 175, 182, 201, 206, 210, 222, 228, 238, 246, 259, 261, 276, 279, 286, 298, 300, 309, 321, 335, 350, 361, 366, 374, 385, 385, 393, 412, 416, 448, 451, 456, 459, 475, 477, 487, 496, 502, 512, 521, 529, 545, 569, 580, 581, 590, 595, 603, 611, 612, 630, 657, 679], "ζ = 1/2": [110, 122, 128, 145, 147, 154, 162, 173, 174, 184, 187, 200, 213, 219, 230, 237, 244, 247, 268, 271, 281, 286, 302, 309, 311, 322, 325, 355, 360, 367, 372, 377, 385, 386, 419, 426, 441, 451, 454, 460, 464, 478, 486, 499, 506, 507, 523, 535, 548, 565, 577, 583, 592, 593, 601, 609, 611, 635, 663, 684]}, "(0, 0, ζ)": {"ζ = 0": [0, 0, 0, 104, 104, 126, 172, 172, 201, 202, 211, 211, 211, 242, 245, 245, 253, 253, 261, 261, 265, 284, 306, 329, 332, 332, 333, 333, 364, 367, 367, 382, 382, 401, 401, 433, 448, 448, 453, 453, 474, 483, 497, 497, 507, 509, 510, 510, 570, 570, 584, 584, 594, 597, 597, 613, 613, 629, 646, 657], "ζ = 3/4*": [100, 100, 135, 137, 137, 166, 166, 171, 180, 191, 198, 198, 212, 212, 223, 240, 250, 250, 254, 257, 257, 289, 316, 317, 317, 335, 335, 366, 366, 368, 377, 377, 377, 391, 391, 438, 449, 449, 457, 457, 461, 478, 488, 499, 499, 522, 522, 524, 558, 558, 580, 580, 588, 601, 601, 616, 616, 624, 664, 680], "ζ = 3/2": [126, 126, 137, 137, 145, 154, 172, 176, 176, 190, 190, 191, 210, 222, 222, 223, 223, 254, 259, 259, 286, 300, 300, 322, 323, 334, 334, 348, 348, 376, 376, 377, 377, 386, 398, 423, 446, 446, 452, 461, 461, 465, 482, 507, 507, 512, 512, 543, 557, 557, 572, 580, 580, 609, 609, 609, 609, 622, 673, 691]}}, "density_of_states": {"bin_width_cm-1": 40, "percent_of_modes": [0, 1, 3, 7, 8, 8, 8, 7, 7, 8, 3, 9, 8, 4, 8, 7, 2, 1]}, "mean_frequency_cm-1": 374, "mean_frequency_by_element_cm-1": {"Mn": 256, "Cr": 320, "O": 441}, "debye_temperature_of_the_mean_frequency_K": 717, "widest_gap_cm-1": 0, "zero_point_energy_meV_per_atom": 69.5, "vibrational_free_energy_meV_per_atom": {"50 K": 69, "100 K": 69, "200 K": 62, "298 K": 48, "600 K": -29, "1000 K": -187}, "vibrational_entropy_J_per_K_mol_atoms": {"50 K": 0.5, "100 K": 3.0, "200 K": 10.0, "298 K": 16.7, "600 K": 31.6, "1000 K": 43.7}, "isochoric_heat_capacity_J_per_K_mol_atoms": {"50 K": 1.6, "100 K": 6.2, "200 K": 14.4, "298 K": 18.8, "600 K": 23.1, "1000 K": 24.2}, "isochoric_specific_heat_at_298_K_J_per_g_K": 0.601, "mean_on_site_force_constant_N_per_m": {"Mn": 268, "Cr": 362, "O": 203}, "rms_displacement_along_one_axis_at_298_K_Å": {"Mn": 0.067, "Cr": 0.055, "O": 0.071}, "rms_displacement_along_one_axis_at_0_K_Å": {"Mn": 0.039, "Cr": 0.035, "O": 0.053}, "rms_displacement_by_axis_at_298_K_Å": {"Mn": {"c": 0.067, "perpendicular to c": 0.067}, "Cr": {"c": 0.057, "perpendicular to c": 0.054}, "O": {"c": 0.07, "perpendicular to c": 0.072}}}, "ground_state": {"method": "r²SCAN+U", "program": "dft", "energy_above_hull_meV_per_atom": 67, "magnetic_order": "ferromagnetic"}, "notes_on_the_results": {"notes": ["The optical frequencies at Γ are without the shift of the longitudinal modes, which takes none above the highest.", "The zone's boundary is listed only where a wave doubles the cell. The softest mode there has 84% of its kinetic energy on Mn. Mn moves furthest.", "The spectrum has no gap wider than 6 cm⁻¹.", "The forces are those of its calculated ferromagnetic order at 0 K.", "The remaining notes are on the crystal's structure and ground state.", "The crystal lies 67 meV per atom above another structure of this formula, one from our own calculations in space group Ia-3."]}, "run_times": {"this_property": ["r²SCAN+U single point, 96 runs (spin-polarised): from 32 s (20 atoms, 432 k-points) to 4.9 min (40 atoms, 216 k-points) on 16 vCPUs, summing to 5.2 h.", "PBEsol+U single point, 4 runs (20 atoms, spin-polarised): from 7 s (32 k-points, light settings) to 13 s (54 k-points) on 4 vCPUs (AMD EPYC), summing to 40 s.", "PBEsol+U single point, 2 runs (20 atoms, spin-polarised): 8 s (196 k-points) and 17 s (256 k-points) on 16 vCPUs (AMD EPYC).", "PBEsol+U search for the lowest filling of the orbitals, 2 runs (20 atoms, 3×3×3 k-mesh, spin-polarised, light settings): 9 to 17 s each on 4 vCPUs (AMD EPYC).", "PBEsol+U relaxation (20 atoms, 108 k-points, spin-polarised, 6 steps): 12 s on 16 vCPUs (AMD EPYC).", "PBEsol+U single point with band energies, 3 runs (20 atoms, 196 k-points, spin-polarised): from 14 s (bands at 39 k-points) to 20 s (bands at 113 k-points) on 16 vCPUs (AMD EPYC), summing to 49 s.", "PBEsol+U DFPT permittivity and Born charges with their ground state (20 atoms, 196 k-points, further k-points of its own for the field's response, spin-polarised): 1.9 min on 16 vCPUs (AMD EPYC).", "phonopy, phonon spectrum and thermal properties from given force constants (20 atoms): 5 s on 4 vCPUs (AMD EPYC).", "phonopy, phonon density of states from given force constants (20 atoms): 3 s on 4 vCPUs (AMD EPYC).", "phonopy, phonon dispersion from given force constants (20 atoms): 2 s on 4 vCPUs (AMD EPYC).", "Together these used 85 vCPU-hours."]}}